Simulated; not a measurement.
{"formula": "Sr2La2CoW2O12", "space_group": "R-3m", "property": "electric field gradients and quadrupole couplings", "method": {"name": "r²SCAN+U (U = 2.3 eV on Co and 3 eV on W)", "program": "dft", "known_error": "In our tests on 74 crystals, none a known magnet or with a U, 83 quadrupole couplings lay typically 10% from the measured ones, but small ones can be far off, and in four salts with nearly degenerate d orbitals Fe's Mössbauer splittings were mostly 1.6 to 3 times too large."}, "notes": ["The gradients are for atoms at rest. Vzz is the tensor's principal value of largest size. A coupling is the size of eQVzz/h, for the isotope's tabulated quadrupole moment Q (Stone, IAEA, INDC(NDS)-0833, 2021). A site's number counts its element's sites in the structure's order.", "Spin–orbit coupling is left out, which can move the gradients at and beside W. In our tests it moved some heavy elements' by next to nothing, and Bi's in Bi₂Se₃ by over half.", "We haven't compared a gradient at W with measurement, so the known error doesn't cover it.", "The gradients are those of the magnetic state, whose order, uneven filling of the orbitals or slight distortion can give a site a gradient or an asymmetry that the structure's symmetry forbids. Where it makes a site's atoms differ, the largest is given. An NQR line leaves out the hyperfine field of that order, which would split it.", "The remaining notes are on the crystal's structure and ground state.", "In our tests on oxides, the gap in r²SCAN with a U missed measured ones by 0.5 eV on average, and was about as often too wide as too narrow.", "r²SCAN+U can choose the wrong magnetic order, or give one to a crystal that really has none."], "caution": "The crystal's structure or ground state is in some doubt; see the notes after the results.", "structure": {"cell": {"a": 5.587, "c": 26.792}, "sites": [["Sr", "6c", 0, 0, 0.1356], ["La", "6c", 0, 0, 0.2923], ["Co", "3a", 0, 0, 0], ["W", "6c", 0, 0, 0.4222], ["O", "18h", 0.1558, 0.8442, 0.6261], ["O", "18h", 0.165, 0.835, 0.212]], "relaxed_in": "r²SCAN+U (U = 2.3 eV on Co and 3 eV on W)", "starting_structure": "a calculated one from the Open Quantum Materials Database"}, "values": {"sites": {"Sr": {"Vzz_1e21_V_per_m2": -1.07, "asymmetry": 0.0, "isotope": "87Sr", "quadrupole_coupling_size_MHz": 7.9, "highest_NQR_line_MHz": 1.32}, "La": {"Vzz_1e21_V_per_m2": -8.24, "asymmetry": 0.0, "isotope": "139La", "quadrupole_coupling_size_MHz": 41.1, "highest_NQR_line_MHz": 8.8}, "Co": {"Vzz_1e21_V_per_m2": 10.7, "asymmetry": 0.0, "Vzz_axis": "along c", "isotope": "59Co", "quadrupole_coupling_size_MHz": 109, "highest_NQR_line_MHz": 23.3}, "W": {"Vzz_1e21_V_per_m2": 13.6, "asymmetry": 0.0}, "O1": {"Vzz_1e21_V_per_m2": 2.58, "asymmetry": 0.28, "isotope": "17O", "quadrupole_coupling_size_MHz": 1.6, "highest_NQR_line_MHz": 0.472}, "O2": {"Vzz_1e21_V_per_m2": -1.7, "asymmetry": 0.04, "isotope": "17O", "quadrupole_coupling_size_MHz": 1.05, "highest_NQR_line_MHz": 0.316}}}, "ground_state": {"method": "r²SCAN+U", "program": "dft", "energy_above_hull_meV_per_atom": 37, "magnetic_order": "ferromagnetic", "kind_of_order_is_decided_in_this_method": false}, "notes_on_the_results": {"notes": ["By Löwdin's projections, Co's d orbitals hold 7.22 electrons, and dxy + dx²−y² − (dxz + dyz)/2 − dz² is +0.36, with z along the axis of Vzz. These counts move charge from anions to cations, so they compare only between sites with like neighbours, and to about 0.03 electron. A positive imbalance makes Vzz more positive, but uneven p orbitals, which aren't counted, often outweigh it.", "The remaining notes are on the crystal's structure and ground state.", "The magnetic order is undecided, since the lowest states are too close to rank with confidence.", "The electrons with a U may settle in several states, and this is the lowest that a search found in this cell."]}, "run_times": {"this_property": ["r²SCAN+U single point with electric field gradients (19 atoms, 196 k-points, spin-polarised): 18 s on 16 vCPUs (AMD EPYC).", "r²SCAN+U single point (19 atoms, 196 k-points, spin-polarised): 23 s on 16 vCPUs (AMD EPYC).", "Together these used 11 vCPU-minutes."]}}